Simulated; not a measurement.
{"formula": "Li2MnS3", "space_group": "C2/m", "property": "refractive index and optical absorption", "method": {"name": "r²SCAN by independent particles, moved to HSE06's gap, without excitons, local fields, phonons or spin–orbit coupling", "program": "dft", "known_error": "We have no test on magnets, and in our tests on 54 other crystals with direct gaps over 1.2 eV, it missed the refractive index measured below the gap by 3% on average."}, "notes": ["In a magnet one shift for all transitions is crude, and those within an ion's own shell, which colour many such crystals, are missing.", "The onsets share the error of HSE06's gap. In our tests on 44 magnetic insulators of 3d metals, HSE06 missed the measured gap, mostly an edge of absorption, by 0.7 eV on average, and was usually too wide.", "Coordinates of k are in the reciprocal axes of the conventional cell.", "The remaining notes are on the crystal's structure and ground state.", "r²SCAN can choose the wrong magnetic order, or give one to a crystal that really has none."], "caution": "The crystal's structure or ground state is in some doubt; see the notes after the results.", "structure": {"cell": {"a": 6.092, "b": 10.538, "c": 6.27, "beta": 109.09}, "sites": [["Li", "2a", 0, 0, 0], ["Li", "2d", 0, 0.5, 0.5], ["Li", "4g", 0, 0.3377, 0], ["Mn", "4h", 0, 0.1672, 0.5], ["S", "4i", 0.2129, 0, 0.7271], ["S", "8j", 0.2435, 0.1819, 0.277]], "relaxed_in": "r²SCAN", "starting_structure": "a calculated one, made by putting other elements into a structure from the Materials Project or the Crystallography Open Database and relaxing it with the learned potential PET-OMat"}, "values": {"refractive_index_at_long_wavelengths": 3.28, "electronic_permittivity": 10.8, "refractive_index_at_589_nm": 3.54, "refractive_index_at_589_nm_by_polarisation": {"at 43° from a": 3.02, "along b": 3.79, "at 24° from c": 3.75}, "birefringence_at_long_wavelengths": 0.451, "birefringence_at_589_nm": 0.769, "abbe_number": null, "onset_of_direct_absorption_at_1_per_μm_eV": 1.51, "onset_above_band_gap_eV": 0.4, "onset_of_direct_absorption_at_10_per_μm_eV": 1.61, "direct_absorption_at_589_nm_per_μm": 35, "efficiency_of_an_ideal_solar_cell_0.5_μm_thick_by_direct_absorption_percent": 21.4}, "ground_state": {"method": "r²SCAN", "program": "dft", "energy_above_hull_meV_per_atom": 7, "magnetic_order": "antiferromagnetic"}, "notes_on_the_results": {"notes": ["Every transition is moved up by 0.36 eV, which makes the least direct gap 1.48 eV, as in HSE06. The band gap in HSE06 is 1.11 eV, and without phonons nothing is absorbed between the two.", "The transition across r²SCAN's least direct gap, at the zone-boundary point k = (0, 1, 0), is weak: its Kane energy 2|p|²/m is 0.14 eV, as a mean over polarisations. The first transition at that point whose mean Kane energy is 1 eV or more lies 2.49 eV higher.", "The polarisations' onsets lie close together: their spread, from where one reaches 1 per μm to where all do, is 0.03 eV.", "Up to 8 eV, the mean ε₂, smoothed by 0.1 eV, has peaks of 12 at 1.9 eV, 14 at 2.6 eV, 11 at 3.4 eV and 6.1 at 4.9 eV.", "Light of 589 nm lies above the direct gap, so the index there is the real part of a complex one, which we haven't tested and which can change fast with the wavelength. The mean index doesn't rise from 656 nm to 486, where it is 3.94 and 3.47, so it has no Abbe number.", "Sunlight (AM1.5G) offers 44.1 mA/cm² above the band gap of 1.11 eV, of which a film 500 nm thick on a mirror, with no reflection at its front, absorbs 28.8 by direct transitions. With only the radiative loss of a perfect absorber with that gap, a film's efficiency would be 21.4%. With so indirect a gap a real film also absorbs with a phonon's help, as silicon does, and could be far more efficient.", "The remaining notes are on the crystal's structure and ground state.", "Without a U, the gap in r²SCAN of a compound with moments on an open d shell can be several times too narrow."]}, "run_times": {"this_property": ["HSE06 single point with band energies, 2 runs (12 atoms, 36 k-points, bands at 7 k-points, spin-polarised): 20 to 48 s each on 16 vCPUs.", "PBEsol+U single point, 6 runs (12 atoms, 18 k-points, spin-polarised): 8 to 19 s each on 4 vCPUs (Intel Xeon), summing to 64 s.", "PBEsol+U search for the lowest filling of the orbitals (12 atoms, 18 k-points, spin-polarised, light settings): 13 s on 4 vCPUs (Intel Xeon).", "r²SCAN single point with independent-particle optics (12 atoms, 6×6×6 k-mesh, 89 bands, k·p interpolation between the k-points, spin-polarised): 78 s on 16 vCPUs (Intel Xeon).", "r²SCAN single point with independent-particle optics (12 atoms, 6×6×6 k-mesh, 1 k-point for the optics, 27 empty bands, spin-polarised): 19 s on 16 vCPUs (AMD EPYC).", "Together these used 49 vCPU-minutes."]}}